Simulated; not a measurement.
{"series": "Guests put into the same voids of amorphous TiB₂, in which only the guest changes", "guest": "Na", "host": "amorphous TiB₂", "what": "One extra Na atom, put in turn into each cell's roomiest void and the roomiest that lies 4.5 Å or more from that, and the lowest way that was found out of the place in which it comes to rest. That can be the site of a host atom, which it has pushed away. These are single hops, often uphill or with neighbours moving too, and not a path across the film.", "method": "Plane-wave PAW DFT in our DFT code, in neutral cells at the host's own lattice, with a Gaussian smearing of 0.1 eV and no vibrational terms. r²SCAN relaxed the atoms to about 0.025 eV/Å, and ran climbing-image elastic bands to 0.06, at the one k-point (¼, ¼, ¼) and without the program's default test that a top has only one unstable direction. Its energies are single points with a search for lower electronic states, on a shifted 2×2×2 mesh, with a smooth cutoff centred on 510 eV, and are extrapolated to no smearing. PBEsol and RPBE have the same structures, scaled to the host's volume in that functional, with no relaxation or search of their own, so a very low barrier can come out negative. They start from r²SCAN's state, or for a foreign guest from V to Ni afresh, with a moment on it.", "search": "The learned potential PET-MAD-S 1.6 let the guest fall, up to six times, to any lower state that it found within 2 Å or behind a barrier under 0.3 eV. It then pulled it in up to 16 directions until it rested in a well 2 Å or more away, and relaxed up to six of those paths. r²SCAN ran up to four of the lowest. From r²SCAN's start, another learned potential then made bands to up to 32 points around the guest, and r²SCAN ran up to three of the lowest. Where r²SCAN met a lower start, both searches proposed again from there, for up to six rounds in all. r²SCAN's lowest band from the last start that moves the guest 1.8 Å or more is given, with any that ends in a well preferred. In 1 of the voids a like guest's result pointed to a much lower path or site, so its path, or its whole structure with this guest in its place, was tried too, with more rounds from any lower start. ", "definitions": "The solution energy is the cell's with the guest, less the host's and that of an atom of the guest's element. Where the host relaxed to a lower state once the guest was taken out, that state is the reference (host_settled_by_eV). The barrier is the path's top over its start, and the top over the element is the sum of those two. Any settling of the glass along the path counts in its top and end. Where the guest's resting place includes the chief moves of a still lower state, which the same cell reached once a guest was taken out in another run, that one is the reference (host_settled_in_another_run_by_eV). An element's reference is its crystal, relaxed in each functional: body-centred cubic Na. A rate is (kT/h) exp(−barrier/kT), with that prefactor assumed, for a guest that is already at the start. It ignores the hop back, and so is no rate of diffusion. Neighbours lie within 0.45 Å of the sum of the two covalent radii. Charges and volumes are Bader's, and are null where the program warned of unstable basins at or beside the guest, and for Be, whose charges proved erratic. Moments are Hirshfeld's, and in a host that is otherwise no magnet a small one on the cell alone may be an artefact. atoms_near lists those within 3.6 Å of the guest, by their x, y and z from it in Å. band is at the one k-point, and gives each image's distance of the guest from its start in Å, and its energy in eV. Of the other bands, an unfinished one was usually stopped as too high, so its top is no saddle, and one to no well ends under 0.05 eV below its top. band's_warnings are the program's own codes. estimated_change_at_a_relaxed_volume_eV comes from the pressures and the bulk modulus, and isn't included in any value.", "lab_check": "This missed its check. It rests on three loose measurements of Cu's activation energy, with a mark of 25% on average. The last probably includes the energy of solution, and our mean top over the element is 58% under it. We found no value that we could use for amorphous Ta–N, Ta–Si–N, Ti–Si–N, W–N or a carbide. In 32 scored cases in metallic glasses the same barrier was on average 53% off, and too low in all. So these single hops' barriers and rates shouldn't be taken for those of long-range diffusion. No solution energy was checked.", "known_errors": "Sites differ, so in nitrides and carbides a case's mean solution energy has a standard error of about 0.24 eV (34% of its typical size), and its mean barrier one of 0.23 eV (18%). In other hosts those are 0.16 eV (26%) and 0.18 eV (16%). A missed path leaves a barrier too high, and a missed site leaves a solution energy too high and usually its barrier too low. A settling of the glass that no run exposed counts as binding, and leaves a solution energy too low. The later rounds of the search lowered the first round's top by over 0.1 eV in 161 of 791 voids. In 5% of hops the motion across the top is chiefly the host's, so the barrier of the guest's own step may differ. In 15 cases, a search twice as hard from another seed moved 90 solution energies by a mean of 0.24 eV (31% of their mean size): 22 down and 14 up by over 0.1 eV, and at worst by 2.0. It moved 88 barriers by a mean of 0.29 eV (22% of their mean size): 22 down and 24 up by over 0.1 eV, and at worst by 2.5. It moved those 15 cases' mean barriers by a mean of 0.16 eV (12% of their mean size). Going from the one k-point to the mesh moved 1309 barriers of voids and vacancies by a mean of 0.05 eV (5% of their mean size), and a 3×3×3 mesh then moved 16 voids' barriers by a mean of 0.02 eV (1% of their mean size). VASP's r²SCAN, on the same structures, differed from 23 barriers by a mean of 0.005 eV (0.5% of their mean size). The test of a top's order left 13 voids' barriers unchanged, 12 of them in metallic glasses. Three more, in trial cells of nitrides, gave no comparison, as the repeat found a lower start. No larger cell was tried.", "the_host": {"cells": "3 periodic cells with no surface, chosen from four or five for a low energy and no strong Bragg peak, though so small a cell can be partly ordered or demixed. Learned potentials quenched them from the melt (NEP89, under 1 GPa, at about 100 and 500 K/ps). The learned PET-MAD-S 1.6 annealed each briefly and kept whichever of 450 or more local disturbances, swaps of unlike atoms among them, lowered it, and r²SCAN relaxed it to about zero stress. Such a glass can still settle further, and a deposited film can be more porous, less pure or crystalline.", "atoms_in_a_cell": {"B": 80, "Ti": 40}, "in_r²SCAN_without_spin": {"density_g_cm3": 4.17, "one_cell's_rough_bulk_modulus_GPa": 210, "states_at_the_Fermi_level_per_eV_and_atom": 0.28, "mean_Bader_charges_e": {"B": -0.72, "Ti": 1.43}}}, "over_the_voids": {"solution_energy_eV": {"count": 6, "mean": {"PBEsol": 1.25, "RPBE": 1.43}, "r²SCAN's_standard_error": 0.54, "methods'_agreement_beyond_0.05_eV": {"on_each_member's_sign": {"agree": 5, "disagree": 0, "too_close_to_tell": 1}, "on_each_pair's_order": {"agree": 14, "disagree": 0, "too_close_to_tell": 1}}}, "barrier_eV": {"count": 6, "mean": {"r²SCAN": 3.65, "PBEsol": 3.82, "RPBE": 3.53}, "r²SCAN's_standard_error": 0.76, "methods'_agreement_beyond_0.05_eV": {"on_each_member's_sign": {"agree": 6, "disagree": 0}, "on_each_pair's_order": {"agree": 14, "disagree": 0, "too_close_to_tell": 1}}}, "top_over_the_element_eV": {"count": 6, "mean": {"r²SCAN": 4.84, "PBEsol": 5.06, "RPBE": 4.96}, "r²SCAN's_standard_error": 0.5, "methods'_agreement_beyond_0.05_eV": {"on_each_member's_sign": {"agree": 6, "disagree": 0}, "on_each_pair's_order": {"agree": 13, "disagree": 2}}}}, "voids": [{"cell": 1, "barrier_eV": {"PBEsol": 6.6, "RPBE": 6.33}, "end_over_start_eV": {"PBEsol": 6.28}, "log10_of_the_hop's_rate_per_s": {"100 °C": {"r²SCAN": -75.1, "PBEsol": -76.2, "RPBE": -72.6, "spread": 3.6}, "400 °C": {"r²SCAN": -35.6, "PBEsol": -36.3, "RPBE": -34.2, "spread": 2.1}}, "host_settled_in_another_run_by_eV": {"r²SCAN": 0.66}, "in_r²SCAN": {"start's_distance_from_the_void_Å": 1.0, "at_the_start": {"neighbours": {"B": {"count": 10, "shortest_Å": 2.42, "mean_Å": 2.59}, "Ti": {"count": 8, "shortest_Å": 3.07, "mean_Å": 3.25}}, "charge_e": 0.8, "volume_Å³": 7.1, "moment_μB": 0.0, "cell's_moment_μB": 0.7}, "host_atoms_displaced_over_1_Å_at_the_start": {"B": 8, "Ti": 2}, "rise_in_the_cell's_pressure_on_insertion_GPa": 1.88, "estimated_change_at_a_relaxed_volume_eV": {"solution_energy": -0.13, "barrier": -0.22}, "at_the_top": {"neighbours": {"B": {"count": 9, "shortest_Å": 2.22, "mean_Å": 2.52}, "Ti": {"count": 5, "shortest_Å": 2.16, "mean_Å": 2.61}}, "charge_e": 0.71, "volume_Å³": 5.8, "moment_μB": 0.0}, "moving_most_across_the_top": "the guest", "at_the_end": {"neighbours": {"B": {"count": 9, "shortest_Å": 2.29, "mean_Å": 2.48}, "Ti": {"count": 6, "shortest_Å": 2.17, "mean_Å": 2.73}}, "charge_e": 0.71, "volume_Å³": 5.6, "moment_μB": 0.0}, "jump_Å": 3.72, "neighbours_left_behind": 14, "other_atoms_that_moved_over_1_Å": [], "band": [[0.0, 0.0], [0.1, 0.22], [0.2, 0.08], [0.2, 0.15], [0.6, 1.14], [1.4, 3.08], [2.1, 4.7], [2.8, 6.1], [3.3, 6.6], [3.6, 6.52], [3.7, 6.33]], "moved_with_spin": false, "rise_in_the_cell's_pressure_from_start_to_top_GPa": 1.72}}, {"cell": 1, "doubts": ["Some of these results are doubtful; see the notes after them."], "solution_energy_eV": {"PBEsol": -0.04, "RPBE": 0.27}, "barrier_eV": {"r²SCAN": 3.55, "PBEsol": 3.95, "RPBE": 3.43}, "top_over_the_element_eV": {"PBEsol": 3.91, "RPBE": 3.71}, "end_over_start_eV": {"r²SCAN": 1.76, "PBEsol": 1.99}, "log10_of_the_hop's_rate_per_s": {"100 °C": {"r²SCAN": -35.0, "PBEsol": -40.5, "RPBE": -33.5, "spread": 7.0}, "400 °C": {"r²SCAN": -13.4, "PBEsol": -16.4, "RPBE": -12.5, "spread": 3.9}}, "host_settled_by_eV": {"r²SCAN": 2.81}, "in_r²SCAN": {"start's_distance_from_the_void_Å": 1.4, "at_the_start": {"neighbours": {"B": {"count": 8, "shortest_Å": 2.36, "mean_Å": 2.55}, "Ti": {"count": 8, "shortest_Å": 2.74, "mean_Å": 3.16}}, "charge_e": 0.78, "volume_Å³": 7.0, "moment_μB": 0.0}, "host_atoms_displaced_over_1_Å_at_the_start": {"B": 12, "Ti": 3}, "rise_in_the_cell's_pressure_on_insertion_GPa": 1.4, "estimated_change_at_a_relaxed_volume_eV": {"solution_energy": -0.1, "barrier": -0.44}, "at_the_top": {"neighbours": {"B": {"count": 6, "shortest_Å": 2.16, "mean_Å": 2.36}, "Ti": {"count": 7, "shortest_Å": 2.5, "mean_Å": 2.94}}, "charge_e": 0.71, "volume_Å³": 6.3, "moment_μB": 0.0}, "moving_most_across_the_top": "B, 2.2 Å from the guest", "at_the_end": {"neighbours": {"B": {"count": 8, "shortest_Å": 2.35, "mean_Å": 2.54}, "Ti": {"count": 8, "shortest_Å": 2.47, "mean_Å": 3.08}}, "charge_e": 0.74, "volume_Å³": 6.8, "moment_μB": 0.0}, "jump_Å": 3.16, "neighbours_left_behind": 10, "other_atoms_that_moved_over_1_Å": ["B 1.8", "B 1.6", "B 1.2", "B 1.1"], "band": [[0.0, 0.0], [0.2, 0.3], [0.4, 1.27], [0.3, 1.04], [0.1, 0.53], [0.3, 0.91], [1.4, 1.8], [2.7, 3.2], [3.5, 3.57], [3.5, 2.25], [3.2, 1.62]], "other_bands'_tops_eV": ["5.01", "5.33", "5.45", "5.34 (unfinished)"], "moved_with_spin": false, "rise_in_the_cell's_pressure_from_start_to_top_GPa": 3.09}, "notes_on_the_results": {"doubts": ["The host settled by 2.8 eV around this guest, so its cell is no longer quite the one that other guests met."]}}, {"cell": 2, "solution_energy_eV": {"r²SCAN": 0.97, "PBEsol": 1.02, "RPBE": 1.21}, "barrier_eV": {"r²SCAN": 4.23, "PBEsol": 4.13, "RPBE": 4.12}, "top_over_the_element_eV": {"r²SCAN": 5.2, "PBEsol": 5.16, "RPBE": 5.33}, "end_over_start_eV": {"r²SCAN": 2.21, "PBEsol": 2.21, "RPBE": 2.07}, "log10_of_the_hop's_rate_per_s": {"100 °C": {"r²SCAN": -44.2, "PBEsol": -42.9, "RPBE": -42.7, "spread": 1.5}, "400 °C": {"r²SCAN": -18.5, "PBEsol": -17.8, "RPBE": -17.7, "spread": 0.8}}, "in_r²SCAN": {"start's_distance_from_the_void_Å": 0.4, "at_the_start": {"neighbours": {"B": {"count": 10, "shortest_Å": 2.44, "mean_Å": 2.65}, "Ti": {"count": 5, "shortest_Å": 2.47, "mean_Å": 2.88}}, "charge_e": 0.77, "volume_Å³": 7.0, "moment_μB": 0.0, "cell's_moment_μB": 0.5}, "host_atoms_displaced_over_1_Å_at_the_start": {}, "rise_in_the_cell's_pressure_on_insertion_GPa": 1.92, "estimated_change_at_a_relaxed_volume_eV": {"solution_energy": -0.06, "barrier": -0.03}, "at_the_top": {"neighbours": {"B": {"count": 7, "shortest_Å": 2.23, "mean_Å": 2.51}, "Ti": {"count": 7, "shortest_Å": 2.17, "mean_Å": 2.84}}, "charge_e": 0.7, "volume_Å³": 6.2, "moment_μB": 0.0}, "moving_most_across_the_top": "the guest", "at_the_end": {"neighbours": {"B": {"count": 6, "shortest_Å": 2.3, "mean_Å": 2.61}, "Ti": {"count": 7, "shortest_Å": 2.72, "mean_Å": 3.07}}, "charge_e": 0.75, "volume_Å³": 7.5, "moment_μB": 0.0}, "jump_Å": 3.84, "neighbours_left_behind": 13, "other_atoms_that_moved_over_1_Å": ["B 2.4", "Ti 1.9", "B 1.6"], "band": [[0.0, 0.0], [0.6, 0.69], [1.8, 2.83], [2.8, 4.24], [3.5, 3.48], [3.9, 3.21], [3.9, 3.02], [3.4, 2.14], [3.5, 2.29], [3.6, 2.61], [3.8, 2.33]], "band_ended_unconverged_with_forces_eV_Å": {"at_its_top": 0.01, "largest": 0.092}, "other_bands'_tops_eV": ["4.44 (unfinished)", "4.44 (unfinished)", "6.16 (unfinished)"], "moved_with_spin": false, "rise_in_the_cell's_pressure_from_start_to_top_GPa": 0.39}}, {"cell": 2, "doubts": ["Some of these results are doubtful; see the notes after them."], "barrier_eV": {"PBEsol": 1.58, "RPBE": 1.48}, "end_over_start_eV": {"PBEsol": 1.18, "RPBE": 1.17}, "log10_of_the_hop's_rate_per_s": {"100 °C": {"r²SCAN": -7.4, "PBEsol": -8.5, "RPBE": -7.1, "spread": 1.4}, "400 °C": {"r²SCAN": 1.9, "PBEsol": 1.3, "RPBE": 2.1, "spread": 0.8}}, "host_settled_by_eV": {"r²SCAN": 0.52}, "in_r²SCAN": {"start's_distance_from_the_void_Å": 1.6, "at_the_start": {"neighbours": {"B": {"count": 8, "shortest_Å": 2.31, "mean_Å": 2.62}, "Ti": {"count": 4, "shortest_Å": 2.48, "mean_Å": 2.86}}, "charge_e": 0.76, "volume_Å³": 7.2, "moment_μB": 0.0, "atoms_near": "B 1.93 -0.30 1.23; B -0.16 2.11 -1.00; Ti -2.48 0.03 0.01; B -0.90 -2.37 -0.26; B 0.16 1.07 -2.36; B 2.51 -0.29 -0.61; Ti 1.42 -2.23 -0.39; B 1.17 1.03 2.21; B -0.69 2.62 1.05; B 2.06 0.69 -1.98; B 1.26 -2.02 1.81; Ti 2.23 2.02 0.04; B -1.73 2.52 -0.26; B 1.03 -0.23 -3.08; B -2.02 -2.37 0.95; B -2.34 1.86 1.35; Ti -0.74 -1.49 2.84; B -0.45 -2.62 -1.96; B -2.17 -1.98 -1.53; B -2.42 0.27 2.29; B 0.79 2.74 1.83"}, "host_atoms_displaced_over_1_Å_at_the_start": {"B": 1}, "rise_in_the_cell's_pressure_on_insertion_GPa": 1.93, "estimated_change_at_a_relaxed_volume_eV": {"solution_energy": 0.0, "barrier": -0.04}, "at_the_top": {"neighbours": {"B": {"count": 9, "shortest_Å": 2.11, "mean_Å": 2.52}, "Ti": {"count": 9, "shortest_Å": 2.3, "mean_Å": 3.23}}, "charge_e": null, "moment_μB": 0.0}, "moving_most_across_the_top": "the guest", "at_the_end": {"neighbours": {"B": {"count": 10, "shortest_Å": 2.13, "mean_Å": 2.47}, "Ti": {"count": 8, "shortest_Å": 2.29, "mean_Å": 3.11}}, "charge_e": 0.76, "volume_Å³": 6.0, "moment_μB": 0.0}, "jump_Å": 3.26, "neighbours_left_behind": 9, "other_atoms_that_moved_over_1_Å": ["B 1.8", "B 1.7"], "band": [[0.0, 0.0], [0.1, 0.79], [0.2, 0.39], [0.6, 0.37], [1.3, 0.76], [1.6, 1.01], [1.0, 0.85], [0.9, 0.6], [2.1, 1.11], [2.8, 1.45], [3.3, 1.15]], "other_bands'_tops_eV": ["3.51 (to no well)"], "moved_with_spin": false, "rise_in_the_cell's_pressure_from_start_to_top_GPa": 0.84}, "notes_on_the_results": {"doubts": ["The host settled by 0.5 eV around this guest, so its cell is no longer quite the one that other guests met."]}}, {"cell": 3, "log10_of_the_hop's_rate_per_s": {"100 °C": {"r²SCAN": -11.1, "PBEsol": -12.9, "RPBE": -9.8, "spread": 3.1}, "400 °C": {"r²SCAN": -0.2, "PBEsol": -1.1, "RPBE": 0.6, "spread": 1.7}}, "in_r²SCAN": {"start's_distance_from_the_void_Å": 1.3, "at_the_start": {"neighbours": {"B": {"count": 7, "shortest_Å": 2.18, "mean_Å": 2.47}, "Ti": {"count": 8, "shortest_Å": 2.37, "mean_Å": 3.04}}, "charge_e": 0.74, "volume_Å³": 6.5, "moment_μB": 0.0}, "host_atoms_displaced_over_1_Å_at_the_start": {"Ti": 1}, "rise_in_the_cell's_pressure_on_insertion_GPa": 3.95, "estimated_change_at_a_relaxed_volume_eV": {"solution_energy": -0.26, "barrier": -0.22}, "at_the_top": {"neighbours": {"B": {"count": 5, "shortest_Å": 2.08, "mean_Å": 2.45}, "Ti": {"count": 6, "shortest_Å": 2.43, "mean_Å": 2.82}}, "charge_e": 0.71, "volume_Å³": 6.9, "moment_μB": 0.0}, "moving_most_across_the_top": "the guest", "at_the_end": {"neighbours": {"B": {"count": 9, "shortest_Å": 2.23, "mean_Å": 2.51}, "Ti": {"count": 8, "shortest_Å": 2.26, "mean_Å": 2.99}}, "charge_e": 0.74, "volume_Å³": 6.0, "moment_μB": 0.0}, "jump_Å": 3.37, "neighbours_left_behind": 11, "other_atoms_that_moved_over_1_Å": ["Ti 1.7", "Ti 1.3"], "band": [[0.0, 0.0], [0.1, 0.4], [0.5, 0.95], [1.2, 1.66], [1.8, 1.93], [2.5, 1.61], [3.1, 1.08], [3.3, 0.96], [3.4, 0.84]], "other_bands'_tops_eV": ["2.00", "2.00", "2.21", "2.17 (unfinished)", "2.19 (unfinished)"], "moved_with_spin": false, "rise_in_the_cell's_pressure_from_start_to_top_GPa": 1.41}}, {"cell": 3, "took_the_site_of_a_host_atom": "B", "solution_energy_eV": {"r²SCAN": 1.75, "PBEsol": 1.77, "RPBE": 1.97}, "barrier_eV": {"r²SCAN": 4.31, "PBEsol": 4.72, "RPBE": 4.14}, "top_over_the_element_eV": {"r²SCAN": 6.06, "PBEsol": 6.5, "RPBE": 6.11}, "end_over_start_eV": {"r²SCAN": 3.74, "PBEsol": 4.16, "RPBE": 3.64}, "log10_of_the_hop's_rate_per_s": {"100 °C": {"r²SCAN": -45.3, "PBEsol": -50.9, "RPBE": -43.1, "spread": 7.8}, "400 °C": {"r²SCAN": -19.1, "PBEsol": -22.2, "RPBE": -17.9, "spread": 4.3}}, "in_r²SCAN": {"start's_distance_from_the_void_Å": 1.0, "at_the_start": {"neighbours": {"B": {"count": 12, "shortest_Å": 2.33, "mean_Å": 2.62}, "Ti": {"count": 8, "shortest_Å": 2.48, "mean_Å": 3.1}}, "charge_e": 0.78, "volume_Å³": 6.5, "moment_μB": 0.0, "atoms_near": "B 2.08 0.97 0.39; B -1.00 2.14 -0.10; B 2.31 -0.67 -0.49; Ti -2.29 -0.85 -0.41; B 1.22 1.24 1.89; B -1.28 -1.61 1.55; B -0.05 0.71 -2.52; B 0.00 2.16 -1.52; B -1.26 -0.42 -2.35; B 0.30 -2.37 1.26; B 1.54 -2.22 -0.02; B -0.26 2.23 1.73; Ti 0.82 -1.41 -2.37; Ti 2.00 -0.92 1.93; B -2.53 1.48 -0.11; Ti -0.55 0.41 2.93; Ti 2.19 1.27 -2.00; Ti 0.97 3.08 0.29; B -0.08 -1.72 2.76; B -2.52 -0.44 2.01; Ti -0.71 -3.35 -0.39; B -1.36 -2.12 -2.38"}, "host_atoms_displaced_over_1_Å_at_the_start": {"B": 2}, "rise_in_the_cell's_pressure_on_insertion_GPa": 2.56, "estimated_change_at_a_relaxed_volume_eV": {"solution_energy": -0.11, "barrier": -0.32}, "at_the_top": {"neighbours": {"B": {"count": 6, "shortest_Å": 2.25, "mean_Å": 2.53}, "Ti": {"count": 6, "shortest_Å": 2.41, "mean_Å": 2.9}}, "charge_e": null, "moment_μB": 0.0}, "moving_most_across_the_top": "the guest", "at_the_end": {"neighbours": {"B": {"count": 9, "shortest_Å": 2.37, "mean_Å": 2.67}, "Ti": {"count": 8, "shortest_Å": 2.65, "mean_Å": 3.14}}, "charge_e": null, "moment_μB": 0.0}, "jump_Å": 2.95, "neighbours_left_behind": 13, "other_atoms_that_moved_over_1_Å": ["Ti 2.0", "B 1.9", "B 1.9"], "band": [[0.0, 0.0], [0.3, 1.26], [0.6, 2.13], [0.8, 2.23], [0.7, 2.83], [0.7, 2.84], [1.1, 3.14], [1.6, 3.85], [2.3, 4.28], [2.8, 4.11], [3.0, 3.88]], "other_bands'_tops_eV": ["4.37", "2.34 (to no well)", "6.38 (unfinished)", "7.29 (unfinished)"], "moved_with_spin": false, "rise_in_the_cell's_pressure_from_start_to_top_GPa": 2.55}}], "run_times": ["a search for paths on the learned potential PET-MAD-S 1.6 (121 atoms): 4,664 s on 16 vCPUs (AMD EPYC).", "r²SCAN relaxations and elastic bands in our DFT code, for a guest in a void, 18 runs (121 atoms): 10 to 89 s each on one H100.", "searches for saddles and their ends with a learned potential, and not DFT, 8 runs (121 atoms): 15 to 73 s each on one shared H100.", "a search for paths on the learned potential PET-MAD-S 1.6, 4 runs (121 atoms): 632 to 2,752 s each on 4 vCPUs (AMD EPYC).", "searches for lower electronic states, and single points in r²SCAN, PBEsol and RPBE, in our DFT code, 10 runs (120 to 121 atoms): 24 to 83 s each on one H100.", "r²SCAN relaxation of an element's crystal in our DFT code (1 atoms): 8 s on 8 vCPUs (AMD EPYC).", "PBEsol relaxation of an element's crystal in our DFT code (1 atoms): 6 s on 8 vCPUs (AMD EPYC).", "RPBE relaxation of an element's crystal in our DFT code (1 atoms): 7 s on 8 vCPUs (AMD EPYC).", "searches for lower electronic states, and single points in r²SCAN, PBEsol and RPBE, in our DFT code, 2 runs (120 atoms): 23 to 28 s each on one H200."]}